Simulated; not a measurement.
{"formula": "V2CrMn3", "space_group": "P4/mmm", "property": "magnetic moments under pressure", "method": {"name": "r²SCAN, from cells of slightly less and more volume with the shape and atoms relaxed, at 0 K", "program": "dft", "known_error": "In our tests of r²SCAN on three strongly magnetic metals, the net moment's fall with pressure was within 12% of the measured one in two of them, but three times too small in YFe₂, and in 29 crystals whose d ln m/d ln V was 1 or more, another meta-GGA found no magnetic order in half, and typically differed by a factor of two in the rest."}, "notes": ["r²SCAN can give V, Cr or Mn moments that are too large, or that the real metal lacks, and may then make it far too soft. In one test, on ten metals in which a third or more of the atoms were of those elements and had at least 1 μB, three bulk moduli were 24 to 43% below the measured ones, and the rest within 18%.", "The remaining notes are on the crystal's structure and ground state.", "r²SCAN can give a metal moments that are too large, or that the real one lacks, and can choose the wrong order.", "r²SCAN's large moments on V or Mn made several metals' volumes over 5% too large in our tests."], "values": {"log_moment_slope_with_log_volume": 1.17, "hydrostatic_bulk_modulus_GPa": 93.4}, "structure": {"cell": {"a": 3.012, "c": 9.044}, "sites": [["V", "2g", 0, 0, 0.3331], ["Cr", "1a", 0, 0, 0], ["Mn", "1d", 0.5, 0.5, 0.5], ["Mn", "2h", 0.5, 0.5, 0.1712]], "relaxed_in": "r²SCAN", "starting_structure": "a calculated one from the Alexandria database"}, "ground_state": {"method": "r²SCAN", "program": "dft", "energy_above_hull_meV_per_atom": 0, "magnetic_order": "ferrimagnetic"}, "notes_on_the_results": {"notes": ["With 2% less and more volume (steps of 0.02 in ln V), and the shape and atoms relaxed, in the same magnetic order, the pressure changes by +1.95 and −1.79 GPa, which is a bulk modulus of 93.4 GPa. Each 1% of volume changes a by 0.33% and c by 0.34%.", "The integral of the spin density's size, which is 3.02 μB per atom, changes by −2.41% when squeezed and by +2.29% when stretched, so d ln m/d ln V is 1.17. The net moment changes by −0.004 and +0.001 μB per formula unit."]}, "run_times": {"this_property": ["r²SCAN relaxation in a fixed cell, 7 runs (6 atoms, 1,024 k-points, spin-polarised): from 6 s (1 step) to 30 s (4 steps) on 16 vCPUs, summing to 99 s."]}}